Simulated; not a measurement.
{"formula": "SrHfV2O8", "space_group": "C2/m", "property": "orbital make-up of the electronic states", "method": {"name": "r²SCAN, with Löwdin's projections of the states", "program": "our DFT code", "known_error": "In our tests on 61 crystals, our DFT code and VASP agreed within 0.05 eV on a centre and 1 point on a share nine times in ten, but another choice of orbitals often changes a share by 10 to 60% of itself, and typically moves a centre by 0.1 eV, or by 0.3 for an early metal's d and 0.7 for a metal's p."}, "notes": ["Our DFT code projects the states on free atoms' orbitals, made orthogonal by Löwdin's method, and our own script averages over energy, so counts and shares are approximate.", "A shell's centre is the mean energy of the middle 80% of its filled states, over all its element's atoms, and its marks are the means around their 10% and 90% points. Its count includes its share of the bonds, so a formally empty shell has one too.", "What a shell has below the lowest energy that is counted, as in the 2s bands of N, O and F, is left out, so its count can be short.", "Energies are from the valence-band top, and states are counted down to −12 eV. A shell may have gaps between its marks, so its centre is a mean and needn't be a level. Weight in a distant band can pull a mark far out, and the centre too.", "The shares of the highest filled and the lowest empty state are means over any states that are degenerate with them. Those within 0.3 eV can differ, since a flatter band nearby can outweigh that state.", "The rest of the states lies in shells that aren't named, such as most elements' outer s, or in no orbital, as between the atoms. Most metals' empty p shells aren't projected on, so their neighbours' counts and shares take in part of that weight.", "The empty d shell of Sr is projected on for the shares, and not for the counts.", "The d shell of Sr is wide enough to take in part of the neighbours' states, so its weight in the filled states can be too high.", "These states are calculated without spin–orbit coupling, which would split Hf 5d.", "The remaining notes are on the crystal's structure and ground state.", "In our tests on thirteen oxides of pentavalent V, the gap in r²SCAN was from 13% narrower than the measured one to 30% wider, and more often wider."], "values": {"filled_shells": {"Hf 5d": {"electrons_per_atom": 1.6, "centre_eV": -3.1, "lower_mark_eV": -4.0, "upper_mark_eV": -1.3}, "V 3d": {"electrons_per_atom": 2.9, "centre_eV": -2.93, "lower_mark_eV": -3.9, "upper_mark_eV": -1.7}, "O 2p": {"electrons_per_atom": 4.9, "centre_eV": -1.91, "lower_mark_eV": -3.7, "upper_mark_eV": -0.5}}, "shares_within_0.3_eV_of_the_valence_band_top_percent": {"O 2p": 97, "V 3d": 1, "the rest": 1}, "shares_within_0.3_eV_of_the_conduction_band_bottom_percent": {"V 3d": 66, "Hf 5d": 17, "O 2p": 14, "Sr 4d": 1, "the rest": 2}, "shares_of_the_highest_filled_state_percent": {"O 2p": 99, "the rest": 1}, "shares_of_the_lowest_empty_state_percent": {"V 3d": 68, "Hf 5d": 20, "O 2p": 9, "Sr 4d": 2, "the rest": 1}}, "structure": {"cell": {"a": 8.736, "b": 5.731, "c": 7.344, "beta": 91.18}, "sites": [["Sr", "2a", 0, 0, 0], ["Hf", "2c", 0, 0, 0.5], ["V", "4i", 0.366, 0, 0.7265], ["O", "4i", 0.2307, 0, 0.5578], ["O", "4i", 0.2875, 0, 0.9281], ["O", "8j", 0.025, 0.2449, 0.293]], "relaxed_in": "r²SCAN", "starting_structure": "a calculated one, made by putting other elements into a structure from the Materials Project or the Crystallography Open Database and relaxing it with the learned potential PET-OMat"}, "ground_state": {"method": "r²SCAN", "program": "our DFT code", "energy_above_hull_meV_per_atom": 1, "magnetic_order": "none"}, "run_times": {"this_property": ["Our DFT code, r²SCAN single point with density of states, 2 runs (12 atoms, 144 k-points, 1,152-point k-mesh for the density of states): 23 to 30 s each on 16 vCPUs (AMD EPYC).", "Of these, the runs added for the analysis of the shells (methods run: r²SCAN) used 6.1 vCPU-minutes.", "Of these, the runs added for the analysis of the band edges (methods run: r²SCAN) used 8.0 vCPU-minutes.", "A calculation may also rest on runs that weren't added for it."]}}